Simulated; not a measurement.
{"formula": "Cu11Sb3", "space_group": "Amm2", "property": "Bader charges", "method": {"name": "r²SCAN, with Bader's analysis of the density", "program": "our DFT code", "known_error": "In our tests on over 100 crystals, our DFT code's and VASP's mean charges of an element differed by 0.01 e in the median, and by about 0.3 e at most, in perchlorates, where our DFT code's match a calculation with all the electrons."}, "notes": ["A Bader charge is not an oxidation state: in a salt it's usually smaller, and in an alloy it also counts how the atoms share the space.", "Our own script averages the atoms' charges, and gives any maximum of the density on a bond between two like atoms of a non-metal or metalloid to those atoms.", "Electrons between the atoms, as in an electride, count as an atom's unless the density has a maximum there.", "The values leave out spin–orbit coupling."], "values": {"mean_charges_e": {"Cu": 0.02, "Sb": -0.07}, "mean_basin_volumes_Å3": {"Cu": 12.3, "Sb": 20.2}}, "structure": {"cell": {"a": 4.24, "b": 19.103, "c": 4.833}, "sites": [["Cu", "2a", 0, 0, 0], ["Cu", "4d", 0, 0.0738, 0.4439], ["Cu", "4d", 0, 0.2137, 0.4561], ["Cu", "4e", 0.5, 0.0729, 0.1441], ["Cu", "4e", 0.5, 0.1473, 0.594], ["Cu", "4e", 0.5, 0.2206, 0.1479], ["Sb", "2b", 0.5, 0, 0.6304], ["Sb", "4d", 0, 0.1467, 0.955]], "relaxed_in": "r²SCAN", "starting_structure": "a calculated one from the Materials Project"}, "ground_state": {"method": "r²SCAN", "program": "our DFT code", "energy_above_hull_meV_per_atom": 86, "magnetic_order": "none"}, "run_times": {"this_property": ["Our DFT code, r²SCAN single point with Bader charges (14 atoms, 448 k-points): 32 s on 16 vCPUs (AMD EPYC)."]}}